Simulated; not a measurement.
{"formula": "Sc2Fe6Ge3", "space_group": "P-62m", "property": "plasma frequency and Fermi velocity", "method": {"name": "r²SCAN", "program": "The DFT code and BoltzTraP2 26.3.1", "known_error": "In our tests on 28 metals, its plasma frequencies missed the measured ones by 13% in the median and were mostly too high, most of all in the magnets Fe and FeSn, at 1.7 and 2.6 times the measured."}, "notes": ["BoltzTraP2 interpolated the bands from 780 irreducible k-points. The sums over the Fermi surface are at 300 K, without spin–orbit coupling, averaged over magnetic domains. The plasma frequency is Drude's, unscreened. All electrons are taken to have one mean free path λ, which isn't calculated. Correlations that make electrons heavier are left out.", "These are the figures of the magnetic order that is given, and can change much with that order.", "The remaining notes are on the crystal's structure and ground state.", "r²SCAN puts the magnetic metals Cr, Fe and Co too low in energy beside many of their compounds, so one that has been made can seem unstable, most of all where that element is among its competing phases.", "r²SCAN can give a metal moments that are too large, or that the real one lacks, and can choose the wrong order."], "caution": "The crystal's structure or ground state is in some doubt; see the notes after the results.", "values": {"plasma_frequency_eV": 1.84, "rms_fermi_velocity_1e5_m_per_s": 1.83, "resistivity_times_mean_free_path_1e-16_ohm_m2": 28.8, "lowest_plasma_frequency_eV": 1.52, "highest_plasma_frequency_eV": 2.35, "resistivity_times_mean_free_path_along_best_axis_1e-16_ohm_m2": 18.4, "resistivity_times_mean_free_path_along_worst_axis_1e-16_ohm_m2": 40.3}, "structure": {"cell": {"a": 6.925, "c": 3.96}, "sites": [["Sc", "2c", "1/3", "2/3", 0], ["Fe", "3f", 0.196, 0, 0], ["Fe", "3g", 0.7598, 0, 0.5], ["Ge", "3g", 0.4104, 0, 0.5]], "relaxed_in": "r²SCAN", "starting_structure": "a calculated one from the Alexandria database"}, "ground_state": {"method": "r²SCAN", "program": "dft", "energy_above_hull_meV_per_atom": 120, "magnetic_order": "antiferromagnetic"}, "notes_on_the_results": {"notes": ["The plasma frequency is 1.52 eV in the ab plane and 2.35 along c, with a root mean square of 1.84. On their own k-mesh, these sums have 0.58 states per eV and atom at the Fermi level.", "The resistivity times λ is 40.3 × 10⁻¹⁶ Ω m² in the ab plane and 18.4 along c, with a harmonic mean of 28.8.", "The remaining notes are on the crystal's structure and ground state.", "In its magnetic order, a distortion strains the crystal by up to 0.5% and shifts atoms by up to 0.05 Å, which is averaged out in the structure that is given."]}, "run_times": {"this_property": ["r²SCAN single point with band energies, 9 runs (22 atoms, 270 k-points, spin-polarised): from 1.9 min (bands at 50 k-points) to 9.2 min (bands at 320 k-points) on 16 vCPUs (Intel Xeon), summing to 48 min.", "BoltzTraP2, band interpolation and Boltzmann transport, 4 runs (22 atoms, 20 bands): from 5 s (50 irreducible k-points) to 12 s (780 irreducible k-points) on 4 vCPUs (AMD EPYC), summing to 29 s.", "Together these used 13 vCPU-hours."]}}